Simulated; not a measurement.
{"formula": "AgCuGa2O4", "space_group": "P-6m2", "property": "surface energy and band edges", "of": {"face": "(1 1 -2 0)", "termination": "AgCuGa2O4, with AgCuGa2O4 at 1.49 Å beneath it as cut"}, "method": {"name": "r²SCAN on a slab, with HSE06 for the band edges that are marked so", "program": "dft", "known_error": "In our tests on ten faces, ionisation energies were on average 0.4 eV off in HSE06 and 0.8 in r²SCAN, and up to 1.1 and 1.7 too low (MgO), and seven faces' affinities 0.3 and 0.4 eV off on average, and up to 0.9 and 1.2; the surface energy is untested."}, "notes": ["The cut breaks 13.0 Ga–O (1.99 Å) bonds per nm², besides 6.5 Ag–Ag (2.98 Å) contacts, for the two new faces together.", "The slab is bare and stoichiometric. A learned potential (PET-OMat) chose its cut and starting positions, from which r²SCAN relaxed it, with its middle held. A reconstruction may have been missed.", "The remaining notes are on the crystal's structure and ground state.", "r²SCAN binds monovalent Cu in oxides too weakly against divalent Cu and the metal, by about 0.1 eV for each Cu atom in our test against measurement. So it makes Cu₂O unstable against CuO and Cu, though the real one is stable.", "r²SCAN puts Cu's and Ag's filled d levels too high, so such a compound's gap is typically 0.8 to 1.5 eV too narrow, and can close."], "values": {"surface_energy_J_per_m2": 1.14, "ionisation_energy_eV": 4.65, "electron_affinity_eV": 4.05, "ionisation_energy_hse06_eV": 5.29, "electron_affinity_hse06_eV": 3.65, "gap_at_face_eV": 0.6, "tensile_surface_stress_averaged_over_directions_N_per_m": 0.8, "outer_atoms_move_out_from_slab_middle_A": {"Ga": -0.2, "Cu": -0.1, "O": 0.05, "Ag": 0.01}}, "structure": {"cell": {"a": 2.976, "c": 11.924}, "sites": [["Ag", "1a", 0, 0, 0], ["Cu", "1d", "1/3", "2/3", 0.5], ["Ga", "2i", "2/3", "1/3", 0.2605], ["O", "2g", 0, 0, 0.1763], ["O", "2h", "1/3", "2/3", 0.3449]], "relaxed_in": "r²SCAN", "starting_structure": "a calculated one from the Open Quantum Materials Database", "slab": {"atoms": 88, "thickness_A": 16.4, "surface_cell": {"a": 5.15, "b": 11.92, "gamma": 90.0}}}, "ground_state": {"method": "r²SCAN", "program": "dft", "energy_above_hull_meV_per_atom": 31, "magnetic_order": "none"}, "run_times": {"this_property": ["The learned potential PET-OMat, first guess at the structure, which DFT may not use (8 atoms): 8 s on 4 vCPUs (Intel Xeon).", "The learned potential PET-OMat, screening and relaxations of candidate slabs, 3 runs (at most 128 atoms): from 46 s (1 face) to 5.2 min (13 faces) on 16 vCPUs (Intel Xeon), summing to 7.8 min.", "r²SCAN single point, 15 runs: from 25 s (48 atoms, 30 k-points, cell with vacuum) to 11 min (112 atoms, 50 k-points, cell with vacuum) on 16 vCPUs (AMD EPYC), summing to 35 min.", "r²SCAN single point, 7 runs: from 23 s (8 atoms, 420 k-points) to 3.4 min (8 atoms, 2,470 k-points) on 4 vCPUs (AMD EPYC), summing to 7.3 min.", "r²SCAN relaxation in a fixed cell, 6 runs (cell with vacuum): from 32 s (32 atoms, 16 k-points, 4 steps) to 1.9 min (112 atoms, 8 k-points, 5 steps) on 16 vCPUs (AMD EPYC), summing to 6.4 min.", "r²SCAN single point with band energies, 3 runs (cell with vacuum): from 60 s (48 atoms, 30 k-points, bands at 27 k-points) to 7.4 min (112 atoms, 15 k-points, bands at 22 k-points) on 16 vCPUs (AMD EPYC), summing to 12 min.", "r²SCAN single point with band energies, 2 runs (8 atoms, bands at 1 k-point): 9 s (243 k-points) and 9 s (300 k-points) on 4 vCPUs (AMD EPYC).", "HSE06 single point with band energies (8 atoms, 243 k-points, bands at 4 k-points): 34 s on 16 vCPUs (AMD EPYC).", "HSE06 single point, 2 runs (cell with vacuum): 9.7 min (32 atoms, 12 k-points) and 40 min (56 atoms, 8 k-points) on 16 vCPUs (AMD EPYC).", "HSE06 single point (80 atoms, 6 k-points, cell with vacuum): 48 min on 32 vCPUs (AMD EPYC).", "Together these used 56 vCPU-hours.", "These runs were for 4 cuts of its faces together."]}}